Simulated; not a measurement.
{"material": "P4₂/mnm TaO₂(110) on P6/mmm NbAu₂(10-10)", "family": "joints between two conductors", "design": {"substrate": "NbAu2", "film": "TaO2", "fit": 1}, "method": "One abrupt interface between two stoichiometric slabs in vacuum, at 0 K, with the film strained to the substrate. Indices are on the axes of each space group's standard setting. Each crystal was relaxed beforehand in r²SCAN+rVV10 in VASP. The learned potential PET-MAD ranked its faces and endings, and with D3 chose the arrangement, and but for magnetic metals and some other magnets set the film's thinning and inner displacements and each slab's far face, which DFT holds as they are. r²SCAN+rVV10 in our DFT code (PAW, 480 eV, dipole correction) relaxed up to 6 Å on each side of the interface, and the same atoms of each slab alone, for up to three pairs of endings. The values are those of the pair with the highest work of separation less the cost of its two cuts, which is the potential's less what the bare slabs gain in DFT.", "check_against_measurements": {"summary": "The works were compared with published values for 30 pairs. The 6 pairs of solid elements, whose values rest on estimated surface energies, were 0.27 J/m² off (root mean square), but the 24 of a metal on a carbide, nitride or boride, mostly measured as liquid drops and then raised by 28% (the median by which the solid metals' calculated surface energies exceed their liquids' measured surface tensions), were 1.3 J/m² too high on average, and their differences hardly beat predicting none (1.15 against 1.26 J/m²). The work functions of 41 faces, nearly all of elements, were 0.31 eV off, and 0.11 eV too low on average. Works between other compounds, and the distance, are unchecked. About a fifth of the library was added after this comparison: most of its magnets, ordered alloys and semimetals, every crystal of over 24 atoms, and those with Pr, Nd or a noble gas.", "properties": {"work of separation": {"bar": "missed, with an error in a change of 1.18 J/m², against a bar of 0.45 and 1.44 for predicting no change", "least_change_taken_as_resolved": "1.45 J/m²"}, "contact potential": {"bar": "missed, with an error in a change of 0.41 eV, against a bar of 0.30 and 0.82 for predicting no change", "least_change_taken_as_resolved": "0.45 eV"}}}, "warnings": ["Nothing tests how far the two crystals would react in time, or whether this interface could be grown. Other faces, endings or oxygen contents can give very different values."], "substrate": {"formula": "NbAu2", "space_group": "P6/mmm", "lattice_lengths_A": [4.65, 4.65, 2.733], "face": "(10-10)", "cells_in_the_ending": 1, "outer_planes_before_relaxing": "Nb, Au at 1.3 Å, Au at 2.7 Å", "on_the_relaxed_bare_face": "each element's outermost atom lies at a depth of 0.0 Å for Nb and 0.9 Å for Au", "bare_work_function_eV": 4.07}, "film": {"formula": "TaO2", "space_group": "P4_2/mnm", "lattice_lengths_A": [4.948, 4.948, 2.853], "face": "(110)", "cells_in_the_ending": 1, "outer_planes_before_relaxing": "O, Ta₂O₂ at 1.5 Å", "on_the_relaxed_bare_face": "each element's outermost atom lies at a depth of 0.0 Å for O and 1.4 Å for Ta", "note": "The lattice lengths are the unstrained crystal's, and the bare levels the strained film's.", "bare_work_function_eV": 4.73}, "fit": "2 cells of TaO₂(110) on 3 of NbAu₂(10-10), with [001] along [0001], in 38.1 Å² and 75 atoms; the film is strained by −0.3% and −4.2% in the plane and +1.4% along its normal", "values": {"work_of_separation_J_per_m2": 2.95, "shortest_distance_across_A": 2.1, "contact_potential_eV": 0.66}, "standard_errors": {}, "definitions": {"work_of_separation_J_per_m2": "The energy to part the interface into two relaxed slabs, with the film still strained.", "shortest_distance_across_A": "The shortest distance between an atom of the substrate and one of the film.", "contact_potential_eV": "The film's work function less the substrate's, on the bare faces that join."}, "search": ["the learned potential PET-MAD, with D3's dispersion, relaxed 30 placings of 3 pairs of endings, and has a work of separation of 3.10 J/m² for this one", "NbAu₂ ends, before relaxing and in one cell of its face, in Nb, Au at 1.3 Å, Au at 2.7 Å", "TaO₂ ends, before relaxing and in one cell of its face, in O, Ta₂O₂ at 1.5 Å"], "other_endings": ["in the same DFT with NbAu₂ ending in Au, Nb at 1.3 Å, Au at 2.7 Å, which ranks 0.88 J/m² behind: contact potential −0.20 eV and work of separation 1.77 J/m², with a bare work function of 4.92 eV for NbAu₂ and O–Nb nearest across (its joined cell's furthest atom, of Au, moved 1.24 Å; less sure, for a rearranged joined cell and a rearranged bare slab)"], "bonding": "shortest distance across 2.10 Å (O–Nb, the film's atom first); contacts within 1.17 times their covalent radii and 0.7 Å of both atoms' shortest: O–Nb 15.7 per nm² at 2.10–2.39 Å, Ta–Nb 10.5 per nm² at 2.85–2.88 Å, Ta–Au 2.6 per nm² at 3.32 Å", "structure": {"cell_A": [[2.734, 0.0, 0.0], [0.0, 13.951, 0.0], [0.0, 0.0, 38.4]], "symbols": "Au Au Nb Au Au Nb Au Au Nb Au Au Nb Au Au Nb Au Au Nb Au Au Nb Au Au Nb Au Au Nb O Ta Ta O O O O Ta Ta O O O O Ta Ta O O O O Ta Ta O O O O Ta Ta O O O O Ta Ta O O O O Ta Ta O O O O Ta Ta O O O", "substrate_atoms": 27, "positions_from_the_learned_potential_A": [[1.38, 0.0, 6.57], [1.37, 2.33, 7.94], [0.0, 0.0, 9.22], [1.37, 2.33, 10.61], [1.37, 4.65, 11.9], [2.73, 2.37, 13.27], [1.36, 13.89, 14.53], [1.36, 2.28, 15.87], [2.73, 13.93, 17.13], [1.38, 4.65, 6.57], [1.37, 6.98, 7.94], [0.0, 4.66, 9.22], [1.37, 6.98, 10.61], [1.37, 9.3, 11.9], [2.73, 6.95, 13.25], [1.36, 4.75, 14.68], [1.37, 6.97, 16.33], [2.73, 4.72, 17.52], [1.38, 9.3, 6.57], [1.37, 11.63, 7.94], [0.0, 9.31, 9.22], [1.37, 11.63, 10.61], [1.37, 13.95, 11.9], [2.73, 11.6, 13.25], [1.36, 9.22, 14.52], [1.36, 11.65, 16.04], [2.73, 9.33, 16.88], [1.37, 6.3, 31.83], [1.37, 2.8, 30.16], [0.0, 6.28, 30.51], [0.0, 4.22, 30.65], [0.0, 1.38, 30.63], [1.37, 6.29, 28.98], [1.37, 2.81, 28.32], [1.36, 6.3, 26.82], [2.73, 2.81, 26.73], [2.73, 0.84, 26.9], [2.73, 4.78, 26.89], [1.37, 2.81, 25.24], [1.37, 6.3, 24.78], [1.37, 2.82, 23.25], [0.0, 6.33, 23.18], [2.73, 4.33, 23.23], [2.73, 1.32, 23.35], [1.37, 6.29, 21.64], [1.37, 2.63, 21.26], [1.36, 6.27, 19.51], [0.0, 2.69, 19.74], [2.73, 0.8, 19.21], [2.73, 4.71, 19.75], [1.37, 3.1, 18.23], [1.37, 13.28, 31.83], [1.37, 9.78, 30.16], [0.0, 13.26, 30.51], [0.0, 11.19, 30.65], [0.0, 8.35, 30.63], [1.37, 13.26, 28.98], [1.37, 9.79, 28.32], [1.36, 13.27, 26.82], [2.73, 9.78, 26.73], [2.73, 7.82, 26.9], [2.73, 11.75, 26.89], [1.37, 9.78, 25.24], [1.37, 13.28, 24.78], [1.37, 9.81, 23.3], [0.01, 13.32, 23.17], [2.73, 11.33, 23.17], [2.73, 8.28, 23.34], [1.37, 13.46, 21.62], [1.36, 9.55, 21.36], [1.37, 13.12, 19.52], [2.73, 9.71, 19.91], [2.73, 7.76, 19.66], [2.73, 11.65, 19.95], [1.36, 9.77, 18.39]], "relaxed_positions_A": [[1.38, 0.0, 6.57], [1.37, 2.33, 7.94], [0.0, 0.0, 9.22], [1.37, 2.33, 10.61], [1.37, 4.65, 11.9], [2.73, 2.36, 13.3], [1.37, 13.92, 14.54], [1.37, 2.27, 15.96], [2.73, 13.85, 17.14], [1.38, 4.65, 6.57], [1.37, 6.98, 7.94], [0.0, 4.66, 9.22], [1.37, 6.98, 10.61], [1.37, 9.3, 11.9], [2.73, 6.93, 13.3], [1.37, 4.69, 14.67], [1.37, 6.95, 16.26], [2.73, 4.75, 17.56], [1.38, 9.3, 6.57], [1.37, 11.63, 7.94], [0.0, 9.31, 9.22], [1.37, 11.63, 10.61], [1.37, 13.95, 11.9], [2.73, 11.6, 13.27], [1.37, 9.21, 14.52], [1.37, 11.61, 15.98], [2.73, 9.3, 16.94], [1.37, 6.33, 31.89], [1.37, 2.83, 30.22], [0.0, 6.31, 30.57], [0.0, 4.25, 30.71], [0.0, 1.41, 30.69], [1.37, 6.32, 29.04], [1.37, 2.84, 28.38], [1.37, 6.32, 26.88], [2.73, 2.84, 26.79], [2.73, 0.87, 26.96], [2.73, 4.81, 26.95], [1.37, 2.83, 25.3], [1.37, 6.33, 24.84], [1.37, 2.84, 23.31], [-0.0, 6.34, 23.25], [2.73, 4.35, 23.26], [2.73, 1.35, 23.38], [1.37, 6.33, 21.72], [1.37, 2.68, 21.31], [1.37, 6.3, 19.52], [-0.0, 2.72, 19.8], [2.73, 0.8, 19.36], [2.73, 4.75, 19.8], [1.37, 3.11, 18.29], [1.37, 13.31, 31.89], [1.37, 9.8, 30.22], [0.0, 13.29, 30.57], [0.0, 11.22, 30.71], [0.0, 8.38, 30.69], [1.37, 13.29, 29.04], [1.37, 9.82, 28.38], [1.37, 13.3, 26.88], [2.73, 9.81, 26.79], [2.73, 7.85, 26.96], [2.73, 11.78, 26.95], [1.37, 9.81, 25.3], [1.37, 13.3, 24.84], [1.37, 9.82, 23.36], [-0.0, 13.33, 23.26], [2.73, 11.33, 23.24], [2.73, 8.31, 23.39], [1.37, 13.46, 21.74], [1.37, 9.57, 21.42], [1.37, 13.16, 19.58], [2.73, 9.76, 19.97], [2.73, 7.82, 19.64], [2.73, 11.68, 20.05], [1.37, 9.84, 18.44]], "largest_force_eV_per_A": 0.06}, "run_times": ["structure search with the learned potential PET-MAD and D3 (75 atoms): 177 s on 16 vCPUs (Intel Xeon).", "r²SCAN+rVV10 relaxation of a slab in our DFT code, 5 runs (27 to 75 atoms): 43 to 334 s each on 16 vCPUs (AMD EPYC, Intel Xeon).", "r²SCAN+rVV10 single point of a slab in our DFT code, 5 runs (27 to 75 atoms): 22 to 279 s each on 16 vCPUs (AMD EPYC, Intel Xeon)."]}